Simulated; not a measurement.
{"formula": "P3N3Br3F3", "space_group": "Cmc2_1", "property": "electric field gradients and quadrupole couplings", "method": {"name": "r²SCAN+rVV10", "program": "dft", "known_error": "In our tests on 74 crystals, 83 quadrupole couplings of various elements lay typically 10% from the measured ones, and within 25% four times in five, though small ones can be far off."}, "notes": ["The gradients are for atoms at rest. Vzz is the tensor's principal value of largest size. A coupling is the size of eQVzz/h, for the isotope's tabulated quadrupole moment Q (Stone, IAEA, INDC(NDS)-0833, 2021). A site's number counts its element's sites in the structure's order.", "The remaining notes are on the crystal's structure and ground state.", "In a crystal of molecules, the gap in r²SCAN+rVV10 was typically 35 to 45% narrower than by G₀W₀ in our tests."], "caution": "Some of these results are doubtful; see the notes after them.", "values": {"sites": {"P1": {"Vzz_1e21_V_per_m2": 5.59, "asymmetry": 0.87}, "P2": {"Vzz_1e21_V_per_m2": 5.29, "asymmetry": 0.81}, "N1": {"Vzz_1e21_V_per_m2": 5.63, "asymmetry": 0.38, "isotope": "14N", "quadrupole_coupling_size_MHz": 2.78, "highest_NQR_line_MHz": 2.35}, "N2": {"Vzz_1e21_V_per_m2": 5.57, "asymmetry": 0.62, "isotope": "14N", "quadrupole_coupling_size_MHz": 2.75, "highest_NQR_line_MHz": 2.49}, "Br1": {"Vzz_1e21_V_per_m2": 64.0, "asymmetry": 0.04, "Vzz_axis": "towards a neighbouring P", "isotope": "79Br", "quadrupole_coupling_size_MHz": 478, "highest_NQR_line_MHz": 239}, "Br2": {"Vzz_1e21_V_per_m2": 65.4, "asymmetry": 0.06, "Vzz_axis": "towards a neighbouring P", "isotope": "79Br", "quadrupole_coupling_size_MHz": 488, "highest_NQR_line_MHz": 244}, "F1": {"Vzz_1e21_V_per_m2": 17.7, "asymmetry": 0.01}, "F2": {"Vzz_1e21_V_per_m2": 17.4, "asymmetry": 0.01}}}, "structure": {"cell": {"a": 12.304, "b": 9.885, "c": 7.771}, "sites": [["P", "4a", 0, 0.1591, 0], ["P", "8b", 0.112, 0.2985, 0.2485], ["N", "4a", 0, 0.346, 0.3283], ["N", "8b", 0.1098, 0.191, 0.0973], ["Br", "4a", 0, 0.2457, 0.7442], ["Br", "8b", 0.2127, 0.4693, 0.1812], ["F", "4a", 0, 0.0065, 0.9555], ["F", "8b", 0.1803, 0.2364, 0.3957]], "relaxed_in": "r²SCAN+rVV10", "starting_structure": "a measured one from the Crystallography Open Database"}, "ground_state": {"method": "r²SCAN+rVV10", "program": "dft", "energy_above_hull_meV_per_atom": 29, "magnetic_order": "none"}, "notes_on_the_results": {"notes": ["By Löwdin's projections, Br1's p orbital along the axis of Vzz holds 1.34 electrons, and the two across it 1.92 each on average; Br2's p orbital along the axis of Vzz holds 1.32 electrons, and the two across it 1.92 each on average. These counts move charge from anions to cations, so they compare only between sites with like neighbours, and to about 0.03 electron. In our tests such counts followed large changes of a gradient, but not always those of about 10%.", "Where the asymmetry is near 1, Vzz's sign and axis say little.", "The remaining notes are on the crystal's structure and ground state.", "Its volume ends 7% smaller than in the measured structure from which it began. The calculation leaves out thermal and zero-point expansion."]}, "run_times": {"this_property": ["r²SCAN+rVV10 single point with electric field gradients (24 atoms, 105 k-points): 17 s on 16 vCPUs (AMD EPYC).", "r²SCAN+rVV10 single point (24 atoms, 105 k-points): 22 s on 16 vCPUs (AMD EPYC).", "Together these used 10 vCPU-minutes."]}}